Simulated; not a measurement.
{"formula": "Zr4RhSi", "space_group": "P4/mcc", "property": "plasma frequency and Fermi velocity", "method": {"name": "r²SCAN", "program": "The DFT code and BoltzTraP2 26.3.1", "known_error": "In our tests on 28 metals, its plasma frequencies missed the measured ones by 13% in the median and were mostly too high, most of all in the magnets Fe and FeSn, at 1.7 and 2.6 times the measured."}, "notes": ["BoltzTraP2 interpolated the bands from 3825 irreducible k-points. The sums over the Fermi surface are at 300 K, without spin–orbit coupling. The plasma frequency is Drude's, unscreened. All electrons are taken to have one mean free path λ, which isn't calculated. Correlations that make electrons heavier are left out."], "values": {"plasma_frequency_eV": 2.67, "rms_fermi_velocity_1e5_m_per_s": 2.47, "resistivity_times_mean_free_path_1e-16_ohm_m2": 19.5, "lowest_plasma_frequency_eV": 2.26, "highest_plasma_frequency_eV": 3.33, "resistivity_times_mean_free_path_along_best_axis_1e-16_ohm_m2": 13.7, "resistivity_times_mean_free_path_along_worst_axis_1e-16_ohm_m2": 24.9}, "structure": {"cell": {"a": 6.597, "c": 5.414}, "sites": [["Zr", "8m", 0.1606, 0.3387, 0], ["Rh", "2a", 0, 0, 0.25], ["Si", "2c", 0.5, 0.5, 0.25]], "relaxed_in": "r²SCAN", "starting_structure": "a calculated one, made by putting other elements into a structure from the Materials Project or the Crystallography Open Database and relaxing it with the learned potential PET-OMat"}, "ground_state": {"method": "r²SCAN", "program": "dft", "energy_above_hull_meV_per_atom": 43, "magnetic_order": "none"}, "notes_on_the_results": {"notes": ["The plasma frequency is 2.26 eV in the ab plane and 3.33 along c, with a root mean square of 2.67. On their own k-mesh, these sums have 0.88 states per eV and atom at the Fermi level.", "The resistivity times λ is 24.9 × 10⁻¹⁶ Ω m² in the ab plane and 13.7 along c, with a harmonic mean of 19.5.", "The remaining notes are on the crystal's structure and ground state.", "Another structure of this formula, one from Alexandria in space group I422, lies 16 meV per atom below the crystal."]}, "run_times": {"this_property": ["r²SCAN single point with band energies (12 atoms, 180 k-points, bands at 42 k-points): 23 s on 4 vCPUs (Intel Xeon).", "r²SCAN single point with band energies, 14 runs (12 atoms, 180 k-points): from 11 s (bands at 231 k-points) to 34 s (bands at 956 k-points) on 16 vCPUs, summing to 5.1 min.", "BoltzTraP2, band interpolation and Boltzmann transport, 5 runs (12 atoms): from 2 s (10 bands, 42 irreducible k-points) to 17 s (10 bands, 1,440 irreducible k-points) on 4 vCPUs (AMD EPYC), summing to 29 s.", "BoltzTraP2, band interpolation and Boltzmann transport (12 atoms, 10 bands, 3,825 irreducible k-points): 74 s on 32 vCPUs (Intel Xeon).", "Together these used 2.1 vCPU-hours."]}}